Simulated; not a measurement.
{"formula": "Cs2VO4H", "space_group": "Cmc2_1", "property": "refractive index and optical absorption", "method": {"name": "r²SCAN by independent particles, moved to HSE06's gap, without excitons, local fields, phonons or spin–orbit coupling", "program": "dft", "known_error": "In our tests on 54 crystals with direct gaps over 1.2 eV, it missed the refractive index measured below the gap by 3% on average, while Abbe numbers were about a quarter too high, and absorption near the edge was often only half the measured."}, "notes": ["The onsets share the error of HSE06's gap. In our tests on 35 oxides of early transition metals to which it gave over 4 eV, HSE06's gap was always wider than the measured one, mostly an edge of absorption, by 1.0 eV on average.", "Coordinates of k are in the reciprocal axes of the conventional cell.", "The remaining notes are on the crystal's structure and ground state.", "In a chromate or an alkali metal's vanadate, the gap in r²SCAN can be too wide, as four were by 15 to 23% in our tests."], "values": {"refractive_index_at_long_wavelengths": 1.71, "electronic_permittivity": 2.91, "refractive_index_at_589_nm": 1.74, "refractive_index_at_589_nm_by_polarisation": {"along a": 1.75, "along b": 1.74, "along c": 1.72}, "birefringence_at_long_wavelengths": 0.031, "birefringence_at_589_nm": 0.035, "abbe_number": 32, "onset_of_direct_absorption_at_1_per_μm_eV": 5.28, "onset_above_band_gap_eV": 0.04, "onset_of_direct_absorption_at_10_per_μm_eV": 5.38, "direct_absorption_at_589_nm_per_μm": 0, "efficiency_of_an_ideal_solar_cell_0.5_μm_thick_by_direct_absorption_percent": 0.0}, "structure": {"cell": {"a": 5.188, "b": 13.027, "c": 10.182}, "sites": [["Cs", "4a", 0, 0.0781, 0], ["Cs", "4a", 0, 0.3652, 0.1615], ["V", "4a", 0, 0.3419, 0.7923], ["O", "4a", 0, 0.2146, 0.7648], ["O", "4a", 0, 0.4052, 0.6481], ["O", "8b", 0.2302, 0.1244, 0.3856], ["H", "4a", 0, 0.1299, 0.3808]], "relaxed_in": "r²SCAN", "starting_structure": "a calculated one from the Alexandria database"}, "ground_state": {"method": "r²SCAN", "program": "dft", "energy_above_hull_meV_per_atom": 69, "magnetic_order": "none"}, "notes_on_the_results": {"notes": ["Every transition is moved up by 1.19 eV, which makes the least direct gap 5.24 eV, as in HSE06. That is also its band gap, to within 0.02 eV.", "The transition across r²SCAN's least direct gap, at a point near k = (0, 0.67, 0), is weak: its Kane energy 2|p|²/m is 0.11 eV, as a mean over polarisations (0.33 along a, 0.00 along b and 0.00 along c). The first transition at that point whose mean Kane energy is 1 eV or more lies 0.23 eV higher.", "Some polarisation reaches 1 per μm at 5.24 eV, and at 5.39 eV all of them do, a spread of 0.15 eV. By axis, it is first reached at 5.24 eV along a, 5.36 eV along b and 5.39 eV along c.", "Up to 12 eV, the mean ε₂, smoothed by 0.1 eV, has peaks of 2.8 at 5.6 eV, 3.0 at 7.1 eV, 4.1 at 8.1 eV and 3.6 at 8.7 eV."]}, "run_times": {"this_property": ["HSE06 single point with band energies (16 atoms, 24 k-points, bands at 6 k-points): 15 s on 16 vCPUs (Intel Xeon).", "r²SCAN single point with independent-particle optics (16 atoms, 72 k-points, 36-point k-mesh for the optics, 132 bands, k·p interpolation between the k-points): 2.1 min on 4 vCPUs (Intel Xeon).", "r²SCAN single point with independent-particle optics (16 atoms, 72 k-points, 1 k-point for the optics, 44 empty bands): 36 s on 4 vCPUs (Intel Xeon).", "Together these used 15 vCPU-minutes."]}}